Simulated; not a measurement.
{"formula": "Rb2LiAuH4", "space_group": "Fddd", "property": "spin–orbit splittings at the band edges", "method": {"name": "r²SCAN with spin–orbit coupling", "program": "dft", "known_error": "In our tests on 11 semiconductors with no atom heavier than tellurium, r²SCAN's split-off energies were typically 5% under the measured ones (in Carrier and Wei, arXiv:cond-mat/0403409), while its gaps are usually too narrow, and its spin splittings have had only one test against measurement (Sakano et al., arXiv:1205.3005)."}, "notes": ["The bands, and so the gap, were made self-consistent with spin–orbit coupling, with no atom moved.", "The crystal has an inversion, which with time reversal keeps every level twofold, so no band's spins are split.", "Coordinates of k are in the reciprocal axes of the conventional cell.", "The remaining notes are on the crystal's structure and ground state.", "The gap in r²SCAN is typically 20 to 30% too narrow, by our tests."], "structure": {"origin_choice": 2, "cell": {"a": 4.93, "b": 11.876, "c": 21.165}, "sites": [["Rb", "16g", 0.125, 0.125, 0.2966], ["Li", "8a", 0.125, 0.125, 0.125], ["Au", "8b", 0.125, 0.125, 0.625], ["H", "32h", 0.1034, 0.2889, 0.8312]], "relaxed_in": "r²SCAN", "starting_structure": "a calculated one from the Alexandria database"}, "values": {"r²SCAN_gap_without_the_coupling_eV": 2.55, "r²SCAN_gap_with_the_coupling_eV": 2.53, "valence_top_at": "near k = (0.5, 0, 0)", "conduction_bottom_at": "near k = (0.49, 0, 0)", "valence_spin_splitting_meV": 0, "valence_spin_splitting_coefficient_α_eV_Å": 0, "conduction_spin_splitting_meV": 0, "conduction_spin_splitting_coefficient_α_eV_Å": 0}, "ground_state": {"method": "r²SCAN", "program": "dft", "energy_above_hull_meV_per_atom": 45, "magnetic_order": "none"}, "notes_on_the_results": {"notes": ["Without the coupling, neither edge is a threefold level that lies clear of the other bands, so no split-off energy is given."]}, "run_times": {"this_property": ["r²SCAN+SOC single point with band energies (16 atoms, 48 k-points, with a search for the band edges over many further k-points): 10 s on 16 vCPUs (Intel Xeon)."]}}